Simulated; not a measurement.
{"formula": "Nb2PtSe4S2", "space_group": "C2/m", "property": "orbital make-up of the electronic states", "method": {"name": "r²SCAN+rVV10, with Löwdin's projections of the states", "program": "our DFT code", "known_error": "In our tests on 61 crystals, our DFT code and VASP agreed within 0.05 eV on a centre and 1 point on a share nine times in ten, but another choice of orbitals often changes a share by 10 to 60% of itself, and typically moves a centre by 0.1 eV, or by 0.3 for an early metal's d and 0.7 for a metal's p."}, "notes": ["Our DFT code projects the states on free atoms' orbitals, made orthogonal by Löwdin's method, and our own script averages over energy, so counts and shares are approximate.", "A shell's centre is the mean energy of the middle 80% of its filled states, over all its element's atoms, and its marks are the means around their 10% and 90% points. Its count includes its share of the bonds, so a formally empty shell has one too.", "Energies are from the Fermi level, and states are counted down to −12 eV, or −17 for Nb 4d, Se 4p and S 3p. A shell may have gaps between its marks, so its centre is a mean and needn't be a level. Weight in a distant band can pull a mark far out, and the centre too.", "Densities of states are of both spins, and are converged to about 5%, except beside narrow peaks and in dips. Those at the Fermi level are averaged over about 0.1 eV, so beside a steep edge they take in its tail.", "The rest of the states lies in shells that aren't named, such as most elements' outer s, or in no orbital, as between the atoms. Most metals' empty p shells aren't projected on, so their neighbours' counts and shares take in part of that weight.", "These states are calculated without spin–orbit coupling, which would split Pt 5d and Se 4p."], "structure": {"cell": {"a": 12.566, "b": 3.359, "c": 10.301, "beta": 117.26}, "sites": [["Pt", "2a", 0, 0, 0], ["Nb", "4i", 0.3169, 0, 0.7035], ["Se", "4i", 0.0069, 0, 0.2419], ["Se", "4i", 0.2191, 0, 0.1268], ["S", "4i", 0.3311, 0, 0.4587]], "relaxed_in": "r²SCAN+rVV10", "starting_structure": "a calculated one from the Open Quantum Materials Database"}, "values": {"filled_shells": {"Pt 5d": {"electrons_per_atom": 8.7, "centre_eV": -3.42, "lower_mark_eV": -5.6, "upper_mark_eV": -1.4}, "Nb 4d": {"electrons_per_atom": 3.9, "centre_eV": null, "lower_mark_eV": null, "upper_mark_eV": -1.3}, "Se 4p": {"electrons_per_atom": 4.3, "centre_eV": -3.42, "lower_mark_eV": -5.8, "upper_mark_eV": -1.3}, "S 3p": {"electrons_per_atom": 4.4, "centre_eV": -3.33, "lower_mark_eV": -5.6, "upper_mark_eV": -1.2}}, "states_at_the_fermi_level_per_eV_per_atom": 0.16, "mean_states_per_eV_per_atom_in_ranges_from_the_fermi_level": {"−1.5 to 0 eV": 0.48, "−0.3 to 0 eV": 0.15, "0 to 0.3 eV": 0.15, "0 to 1.5 eV": 0.34}, "shares_at_the_fermi_level_percent": {"Nb 4d": 45, "Se 4p": 26, "Pt 5d": 11, "S 3p": 10, "the rest": 7}, "states_at_the_fermi_level_per_eV_per_atom_of_its_element": {"Pt 5d": 0.16, "Nb 4d": 0.33, "Se 4p": 0.095, "S 3p": 0.074}}, "ground_state": {"method": "r²SCAN+rVV10", "program": "our DFT code", "energy_above_hull_meV_per_atom": 30, "magnetic_order": "none"}, "notes_on_the_results": {"notes": ["Part of Nb 4d lies far down, among the s bands, which pull its lower mark down to −9.7 eV, and can pull its centre too, which comes out at −3.58 eV, so neither is given as a value.", "Within 1.5 eV of the Fermi level the density of states, per eV and atom and averaged over about 0.1 eV, is highest (1.15) at −1.40 eV. Within 1.5 eV of the Fermi level it is lowest (0.10) at −0.30 eV."]}, "run_times": {"this_property": ["Our DFT code, r²SCAN+rVV10 single point with density of states (9 atoms, 11×11×11 k-mesh, 21×21×21 k-mesh for the density of states): 2.6 min on 16 vCPUs (AMD EPYC)."]}}